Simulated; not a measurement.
{"material": "Ca₂In on Si(110)", "family": "metallic compounds on silicon and germanium", "design": {"semiconductor": "Si", "face": "(110)", "contact": "Ca2In"}, "name": "Ca₂In on Si(110)", "semiconductor": "Si", "semiconductor_face": "(110)", "contact": "Ca2In", "contact_structure": "relaxed from COD 7222694", "contact_space_group": "Pnma", "spin": "none, so any magnetic order is left out", "terminating_element": null, "segregated_element": null, "method": "Periodic cells of alternating semiconductor and contact, each with two interfaces and its own orientation of the contact, which takes the strain. The learned potential PET-MAD chose each cell's endings and arrangement. Our DFT code then relaxed all but the semiconductor's middle in r²SCAN (PAW, 480 eV). A barrier joins r²SCAN's Fermi level to the bulk's HSE06 band edges through the electrostatic potential in that middle, with spin–orbit coupling in the valence edge. It and the interface energy are means of the cell's two interfaces. The interface energy is against the bulk semiconductor and the strained contact, whose strain energy is the learned potential's, at the chemical potentials given, which are in the middle of any range that is left free, and against the pure element for any added atoms. That with no reservoir has each cell at the potentials that favour it least, of those that the two crystals allow. A relaxation has settled once its forces are under 0.12 eV/Å and the next step promises under 0.03 eV, or once they are under 0.35 eV/Å and two steps have gained under 0.03 eV.", "check_against_measurements": {"summary": "This method failed its comparison with measurements on such contacts. Against published barriers of 12 compound contacts on Si and Ge, half of them sputtered nitrides and most with one reading, it was 0.30 eV off (root mean square). The difference between two contacts was 0.36 eV off, which is worse than the 0.26 eV of predicting none, and had the right sign in only 7 of 18 pairs that differ by 0.2 eV or more. Three of the nitrides, including the worst miss, had an amorphous layer at the interface, which the calculation lacks, but it fails without them too. SiGe and interface energies are unchecked. So these values are this method's, and aren't known to be a real contact's.", "properties": {}}, "notes": ["every interface is clean and at 0 K; the search lets the outer 3 to 4 Å of each crystal mix, which for a reactive metal can take up most or all of the contact, as that may be only 11 Å thick", "the search is short and can miss the lowest arrangement, and the barriers have no image lowering or band bending", "the k-mesh is shifted to leave out the zone's centre, so states at a band's very edge aren't sampled; a negative barrier means that the Fermi level lies in the band, and its size is rough", "VASP supplied the band edges' small steps from the k-mesh to the true extrema, and the spin–orbit shift"], "electron_barrier_eV": 0.41, "hole_barrier_eV": 0.7, "hse06_band_gap_eV": 1.12, "interface_energy_J_per_m2": 0.16, "interface_energy_with_no_reservoir_J_per_m2": 0.32, "values_are": "means over the cells", "cells_without_a_result": 0, "barrier_standard_error_eV": 0.13, "barrier_standard_error_is": "from these cells' scatter", "chemical_potentials_against_the_elements_eV": {"Si": 0.0, "Ca": -0.35, "In": -0.7}, "cells": [{"contact_face": "(001)", "contact_strains_percent": [6.4, 1.3], "area_angstrom2": 41.8, "formula": "Ca18In8Si52", "electron_barrier_eV": 0.54, "hole_barrier_eV": 0.58, "interface_energy_J_per_m2": 0.19, "k_mesh": [6, 4, 1], "largest_force_eV_per_angstrom": 0.038, "relaxation_settled": true, "thickest_mixed_layer_angstrom": 0.0, "contact_atoms": 26, "contact_atoms_over_3.6_angstrom_from_the_semiconductors": 18, "structure_from_the_learned_potential": {"lattice_angstrom": [[0.0, 5.44, 0.0], [-7.693, 0.0, 0.0], [-3.919, -0.015, 44.98]], "species": ["Ca", "In", "Ca", "Ca", "Si", "Si", "Si", "Si", "Si", "Si", "Si", "Si", "Si", "Si", "Si", "Si", "Si", "Si", "Si", "Si", "Si", "Si", "Si", "Si", "Si", "Si", "Si", "Si", "Si", "Si", "Si", "Si", "Si", "Si", "Si", "Si", "Si", "Si", "Si", "Si", "Si", "Si", "Si", "Si", "Si", "Si", "Si", "Si", "Si", "Si", "Si", "Si", "Si", "Si", "Si", "Si", "Ca", "Ca", "In", "Ca", "Ca", "In", "Ca", "Ca", "In", "Ca", "Ca", "In", "Ca", "Ca", "In", "Ca", "Ca", "In", "Ca", "Ca", "In", "Ca"], "cartesian_positions_angstrom": [[-0.103, 2.887, -14.311], [-3.547, 2.855, -14.168], [-5.58, 0.1, -13.39], [-1.926, 0.178, -12.745], [-5.771, 2.558, -11.647], [-1.896, 2.802, -11.577], [-7.565, 4.068, -11.524], [-3.915, 3.999, -11.45], [-1.904, 1.368, -9.662], [-7.672, 5.433, -9.618], [-5.771, 1.367, -9.619], [-3.852, 0.02, -9.616], [-1.917, 2.723, -7.716], [-5.762, 2.739, -7.704], [-3.832, 4.092, -7.693], [0.001, 4.086, -7.687], [-5.766, 1.368, -5.779], [-1.92, 1.365, -5.779], [-3.842, 0.008, -5.766], [0.001, 0.008, -5.766], [-3.846, 4.08, -3.846], [0.0, 4.08, -3.846], [-1.923, 2.72, -3.846], [-5.77, 2.72, -3.846], [-1.923, 1.36, -1.923], [-5.77, 1.36, -1.923], [0.0, 0.0, -1.923], [-3.846, 0.0, -1.923], [0.0, 4.08, 0.0], [-3.846, 4.08, 0.0], [-5.77, 2.72, 0.0], [-1.923, 2.72, 0.0], [-5.77, 1.36, 1.923], [-1.923, 1.36, 1.923], [-3.846, 0.0, 1.923], [0.0, 0.0, 1.923], [-3.846, 4.08, 3.846], [0.0, 4.08, 3.846], [-1.923, 2.72, 3.846], [-5.77, 2.72, 3.846], [-1.928, 1.358, 5.776], [-5.773, 1.362, 5.778], [-0.006, 0.002, 5.77], [-3.85, 0.001, 5.77], [-7.706, 4.075, 7.688], [-3.846, 4.079, 7.695], [-5.777, 2.726, 7.705], [-1.93, 2.711, 7.715], [-3.873, 0.006, 9.619], [-5.794, 1.349, 9.618], [-7.694, 5.415, 9.624], [-1.925, 1.352, 9.66], [-3.95, 3.983, 11.452], [-7.596, 4.042, 11.525], [-1.93, 2.79, 11.57], [-5.799, 2.537, 11.646], [-1.954, 0.165, 12.731], [-5.614, 0.08, 13.394], [-3.58, 2.836, 14.163], [-0.141, 2.876, 14.318], [-2.952, 0.167, 16.075], [-7.364, 0.174, 16.207], [-5.327, 2.891, 17.086], [-1.344, 2.893, 18.174], [-3.345, 0.175, 19.154], [-6.662, 0.174, 19.358], [-4.061, 2.893, 20.752], [-7.368, 2.896, 21.064], [-1.643, 0.173, 21.997], [-5.5, 0.177, 22.982], [-3.548, 2.899, 23.922], [-0.238, 2.896, 24.228], [-2.832, 0.176, 25.623], [-7.215, 0.176, 25.819], [-5.225, 2.896, 26.808], [-1.516, 2.895, 27.896], [-3.556, 0.177, 28.769], [-6.841, 0.173, 28.896]]}, "structure_relaxed_in_r2scan": {"lattice_angstrom": [[0.0, 5.44, 0.0], [-7.693, 0.0, 0.0], [-3.919, 0.002, 45.0]], "species": ["Ca", "In", "Ca", "Ca", "Si", "Si", "Si", "Si", "Si", "Si", "Si", "Si", "Si", "Si", "Si", "Si", "Si", "Si", "Si", "Si", "Si", "Si", "Si", "Si", "Si", "Si", "Si", "Si", "Si", "Si", "Si", "Si", "Si", "Si", "Si", "Si", "Si", "Si", "Si", "Si", "Si", "Si", "Si", "Si", "Si", "Si", "Si", "Si", "Si", "Si", "Si", "Si", "Si", "Si", "Si", "Si", "Ca", "Ca", "In", "Ca", "Ca", "In", "Ca", "Ca", "In", "Ca", "Ca", "In", "Ca", "Ca", "In", "Ca", "Ca", "In", "Ca", "Ca", "In", "Ca"], "cartesian_positions_angstrom": [[-0.104, 2.879, -14.322], [-3.516, 2.796, -14.223], [-5.574, 0.098, -13.414], [-1.934, 0.16, -12.761], [-5.797, 2.561, -11.668], [-1.883, 2.805, -11.586], [-7.564, 4.09, -11.515], [-3.927, 3.992, -11.459], [-1.914, 1.365, -9.668], [-7.677, 5.437, -9.603], [-5.78, 1.374, -9.627], [-3.866, 0.009, -9.614], [-1.924, 2.717, -7.717], [-5.763, 2.737, -7.708], [-3.835, 4.094, -7.689], [-0.005, 4.083, -7.688], [-5.767, 1.368, -5.782], [-1.922, 1.362, -5.78], [-3.843, 0.004, -5.764], [0.0, 0.003, -5.768], [-3.846, 4.08, -3.846], [0.0, 4.08, -3.846], [-1.923, 2.72, -3.846], [-5.77, 2.72, -3.846], [-1.923, 1.36, -1.923], [-5.77, 1.36, -1.923], [0.0, 0.0, -1.923], [-3.846, 0.0, -1.923], [0.0, 4.08, 0.0], [-3.846, 4.08, 0.0], [-5.77, 2.72, 0.0], [-1.923, 2.72, 0.0], [-5.77, 1.36, 1.923], [-1.923, 1.36, 1.923], [-3.846, 0.0, 1.923], [0.0, 0.0, 1.923], [-3.846, 4.08, 3.846], [0.0, 4.08, 3.846], [-1.923, 2.72, 3.846], [-5.77, 2.72, 3.846], [-1.929, 1.358, 5.777], [-5.774, 1.365, 5.78], [-0.006, -0.0, 5.769], [-3.85, 0.001, 5.764], [-7.708, 4.076, 7.685], [-3.845, 4.088, 7.688], [-5.774, 2.731, 7.706], [-1.934, 2.711, 7.715], [-3.88, 0.002, 9.612], [-5.794, 1.366, 9.623], [-7.691, 5.429, 9.6], [-1.928, 1.357, 9.664], [-3.946, 3.981, 11.454], [-7.583, 4.085, 11.513], [-1.9, 2.796, 11.582], [-5.816, 2.553, 11.664], [-1.959, 0.152, 12.755], [-5.597, 0.087, 13.41], [-3.545, 2.786, 14.218], [-0.132, 2.865, 14.312], [-2.928, 0.135, 16.077], [-7.353, 0.152, 16.212], [-5.315, 2.894, 17.116], [-1.314, 2.894, 18.169], [-3.368, 0.171, 19.135], [-6.677, 0.174, 19.378], [-4.074, 2.897, 20.738], [-7.356, 2.898, 21.094], [-1.686, 0.178, 22.008], [-5.539, 0.18, 22.98], [-3.525, 2.903, 23.896], [-0.246, 2.9, 24.248], [-2.851, 0.179, 25.61], [-7.236, 0.173, 25.848], [-5.186, 2.9, 26.817], [-1.505, 2.902, 27.875], [-3.545, 0.165, 28.774], [-6.815, 0.144, 28.912]]}}, {"contact_face": "(101)", "contact_strains_percent": [1.3, -6.0], "area_angstrom2": 62.8, "formula": "Ca22In9Si78", "electron_barrier_eV": 0.29, "hole_barrier_eV": 0.83, "interface_energy_J_per_m2": 0.14, "k_mesh": [6, 2, 1], "largest_force_eV_per_angstrom": 0.049, "relaxation_settled": true, "thickest_mixed_layer_angstrom": 0.0, "contact_atoms": 31, "contact_atoms_over_3.6_angstrom_from_the_semiconductors": 19, "structure_from_the_learned_potential": {"lattice_angstrom": [[0.0, 5.44, 0.0], [-11.539, 0.0, 0.0], [-5.078, 1.029, 40.113]], "species": ["In", "Ca", "Ca", "Ca", "Ca", "In", "Ca", "Si", "Si", "Si", "Si", "Si", "Si", "Si", "Si", "Si", "Si", "Si", "Si", "Si", "Si", "Si", "Si", "Si", "Si", "Si", "Si", "Si", "Si", "Si", "Si", "Si", "Si", "Si", "Si", "Si", "Si", "Si", "Si", "Si", "Si", "Si", "Si", "Si", "Si", "Si", "Si", "Si", "Si", "Si", "Si", "Si", "Si", "Si", "Si", "Si", "Si", "Si", "Si", "Si", "Si", "Si", "Si", "Si", "Si", "Si", "Si", "Si", "Si", "Si", "Si", "Si", "Si", "Si", "Si", "Si", "Si", "Si", "Si", "Si", "Si", "Si", "Si", "Si", "Si", "Ca", "Ca", "Ca", "Ca", "Ca", "Ca", "In", "In", "Ca", "Ca", "Ca", "In", "In", "Ca", "Ca", "Ca", "In", "Ca", "Ca", "In", "Ca", "Ca", "Ca", "In"], "cartesian_positions_angstrom": [[-6.438, 0.159, -15.494], [-3.948, 2.983, -14.437], [-0.363, 2.917, -14.244], [-7.57, 2.864, -14.072], [-9.622, 0.119, -13.576], [-2.017, 0.259, -13.447], [-5.625, 0.226, -12.547], [-9.675, 2.648, -11.738], [-1.862, 2.462, -11.568], [-0.102, 4.099, -11.58], [-5.741, 2.876, -11.595], [-3.583, 4.032, -11.508], [-7.804, 4.117, -11.487], [-9.662, 1.408, -9.691], [-5.736, 1.424, -9.67], [-11.529, 5.393, -9.61], [-3.807, 5.438, -9.612], [-7.716, 0.075, -9.628], [-1.883, 1.313, -9.546], [-9.607, 2.728, -7.725], [-5.77, 2.738, -7.705], [-7.689, 4.113, -7.715], [-1.91, 2.737, -7.679], [-3.846, 4.081, -7.69], [-11.519, 4.079, -7.671], [-1.921, 1.364, -5.767], [-9.604, 1.37, -5.787], [-5.771, 1.364, -5.779], [0.009, 0.012, -5.763], [-7.691, 0.0, -5.769], [-3.847, 0.006, -5.769], [0.0, 4.08, -3.846], [-7.693, 4.08, -3.846], [-3.846, 4.08, -3.846], [-9.616, 2.72, -3.846], [-5.77, 2.72, -3.846], [-1.923, 2.72, -3.846], [-9.616, 1.36, -1.923], [-5.77, 1.36, -1.923], [-1.923, 1.36, -1.923], [-7.693, 0.0, -1.923], [-3.846, 0.0, -1.923], [0.0, 0.0, -1.923], [-7.693, 4.08, 0.0], [-3.846, 4.08, 0.0], [0.0, 4.08, 0.0], [-5.77, 2.72, 0.0], [-1.923, 2.72, 0.0], [-9.616, 2.72, 0.0], [-5.77, 1.36, 1.923], [-1.923, 1.36, 1.923], [-9.616, 1.36, 1.923], [-3.846, 0.0, 1.923], [0.0, 0.0, 1.923], [-7.693, 0.0, 1.923], [-3.846, 4.08, 3.846], [0.0, 4.08, 3.846], [-7.693, 4.08, 3.846], [-1.923, 2.72, 3.846], [-9.616, 2.72, 3.846], [-5.77, 2.72, 3.846], [-1.926, 1.355, 5.768], [-9.621, 1.358, 5.769], [-5.772, 1.356, 5.763], [-0.003, -0.005, 5.781], [-7.698, -0.002, 5.777], [-3.851, -0.006, 5.781], [-1.929, 2.715, 7.688], [-5.775, 2.714, 7.682], [-9.628, 2.711, 7.696], [-3.847, 4.071, 7.712], [-11.55, 4.074, 7.713], [-7.702, 4.067, 7.702], [-5.763, 1.331, 9.588], [-1.93, 1.384, 9.625], [-3.829, -0.01, 9.651], [-9.649, 1.344, 9.618], [-0.035, -0.01, 9.652], [-7.712, 5.421, 9.64], [-5.713, 2.775, 11.418], [-1.931, 2.722, 11.551], [-9.717, 2.759, 11.483], [-7.712, 4.03, 11.568], [-3.834, 4.167, 11.658], [-0.044, 4.187, 11.67], [-7.689, 1.218, 12.699], [-3.942, 1.284, 13.257], [-11.53, 1.278, 13.329], [-1.941, 3.988, 14.231], [-5.903, 3.949, 14.124], [-9.465, 3.953, 14.214], [-6.349, 1.228, 15.852], [0.081, 3.973, 16.622], [-1.694, 1.261, 16.933], [-4.425, 3.966, 17.355], [-9.616, 1.25, 16.914], [-7.643, 3.965, 17.102], [-3.676, 1.25, 19.39], [-1.49, 3.978, 19.503], [-6.836, 1.247, 19.374], [-9.375, 3.97, 19.774], [-11.169, 1.256, 20.134], [-4.817, 3.966, 20.945], [-2.172, 1.262, 22.279], [-7.478, 3.96, 22.614], [-9.085, 1.238, 22.673], [0.134, 3.942, 22.757], [-5.629, 1.228, 23.394], [-3.249, 4.005, 23.689]]}, "structure_relaxed_in_r2scan": {"lattice_angstrom": [[0.0, 5.44, 0.0], [-11.539, 0.0, 0.0], [-5.068, 1.011, 40.147]], "species": ["In", "Ca", "Ca", "Ca", "Ca", "In", "Ca", "Si", "Si", "Si", "Si", "Si", "Si", "Si", "Si", "Si", "Si", "Si", "Si", "Si", "Si", "Si", "Si", "Si", "Si", "Si", "Si", "Si", "Si", "Si", "Si", "Si", "Si", "Si", "Si", "Si", "Si", "Si", "Si", "Si", "Si", "Si", "Si", "Si", "Si", "Si", "Si", "Si", "Si", "Si", "Si", "Si", "Si", "Si", "Si", "Si", "Si", "Si", "Si", "Si", "Si", "Si", "Si", "Si", "Si", "Si", "Si", "Si", "Si", "Si", "Si", "Si", "Si", "Si", "Si", "Si", "Si", "Si", "Si", "Si", "Si", "Si", "Si", "Si", "Si", "Ca", "Ca", "Ca", "Ca", "Ca", "Ca", "In", "In", "Ca", "Ca", "Ca", "In", "In", "Ca", "Ca", "Ca", "In", "Ca", "Ca", "In", "Ca", "Ca", "Ca", "In"], "cartesian_positions_angstrom": [[-6.389, 0.145, -15.47], [-4.007, 2.987, -14.47], [-0.408, 2.912, -14.247], [-7.576, 2.838, -14.082], [-9.638, 0.086, -13.61], [-2.044, 0.259, -13.419], [-5.651, 0.216, -12.523], [-9.662, 2.629, -11.739], [-1.866, 2.473, -11.563], [-0.074, 4.082, -11.572], [-5.748, 2.875, -11.604], [-3.602, 4.03, -11.494], [-7.817, 4.106, -11.478], [-9.66, 1.403, -9.691], [-5.739, 1.435, -9.676], [-11.525, 5.386, -9.607], [-3.811, 5.441, -9.606], [-7.713, 0.074, -9.628], [-1.882, 1.309, -9.553], [-9.61, 2.722, -7.726], [-5.772, 2.73, -7.706], [-7.69, 4.111, -7.718], [-1.91, 2.732, -7.683], [-3.85, 4.079, -7.69], [-11.52, 4.076, -7.668], [-1.922, 1.363, -5.768], [-9.604, 1.37, -5.785], [-5.773, 1.361, -5.779], [0.008, 0.012, -5.764], [-7.691, -0.005, -5.77], [-3.846, 0.004, -5.769], [0.0, 4.08, -3.846], [-7.693, 4.08, -3.846], [-3.846, 4.08, -3.846], [-9.616, 2.72, -3.846], [-5.77, 2.72, -3.846], [-1.923, 2.72, -3.846], [-9.616, 1.36, -1.923], [-5.77, 1.36, -1.923], [-1.923, 1.36, -1.923], [-7.693, 0.0, -1.923], [-3.846, 0.0, -1.923], [0.0, 0.0, -1.923], [-7.693, 4.08, 0.0], [-3.846, 4.08, 0.0], [0.0, 4.08, 0.0], [-5.77, 2.72, 0.0], [-1.923, 2.72, 0.0], [-9.616, 2.72, 0.0], [-5.77, 1.36, 1.923], [-1.923, 1.36, 1.923], [-9.616, 1.36, 1.923], [-3.846, 0.0, 1.923], [0.0, 0.0, 1.923], [-7.693, 0.0, 1.923], [-3.846, 4.08, 3.846], [0.0, 4.08, 3.846], [-7.693, 4.08, 3.846], [-1.923, 2.72, 3.846], [-9.616, 2.72, 3.846], [-5.77, 2.72, 3.846], [-1.926, 1.353, 5.764], [-9.621, 1.359, 5.767], [-5.773, 1.356, 5.76], [-0.002, -0.005, 5.778], [-7.698, -0.002, 5.776], [-3.85, -0.005, 5.778], [-1.927, 2.717, 7.677], [-5.774, 2.712, 7.678], [-9.628, 2.712, 7.692], [-3.845, 4.075, 7.708], [-11.55, 4.08, 7.713], [-7.702, 4.071, 7.704], [-5.756, 1.33, 9.581], [-1.928, 1.384, 9.609], [-3.823, -0.01, 9.641], [-9.65, 1.345, 9.61], [-0.032, -0.013, 9.654], [-7.709, 5.422, 9.642], [-5.692, 2.778, 11.404], [-1.928, 2.729, 11.537], [-9.72, 2.768, 11.472], [-7.705, 4.028, 11.572], [-3.829, 4.189, 11.659], [-0.041, 4.205, 11.686], [-7.678, 1.223, 12.667], [-3.932, 1.315, 13.283], [-11.52, 1.32, 13.352], [-1.933, 4.018, 14.222], [-5.898, 3.952, 14.126], [-9.425, 3.96, 14.248], [-6.412, 1.229, 15.778], [0.078, 3.97, 16.6], [-1.752, 1.263, 16.885], [-4.421, 3.968, 17.368], [-9.655, 1.246, 16.95], [-7.62, 3.955, 17.158], [-3.599, 1.25, 19.445], [-1.487, 3.975, 19.502], [-6.774, 1.249, 19.348], [-9.36, 3.966, 19.8], [-11.209, 1.252, 20.18], [-4.8, 3.972, 20.98], [-2.164, 1.262, 22.386], [-7.47, 3.954, 22.666], [-9.077, 1.233, 22.653], [0.153, 3.934, 22.783], [-5.639, 1.231, 23.399], [-3.285, 4.018, 23.773]]}}], "notes_on_the_results": {"notes": ["the search could add or remove atoms at the chemical potentials given, as if from a reservoir, and the interface energy includes what that gained; had the two crystals been their only source, with pure elements left over, the same cells would give 0.32 J/m², or less if those elements reacted in turn"]}, "run_times": ["structure search with the learned potential PET-MAD, 2 runs (78 to 109 atoms): 327 to 725 s each on 16 vCPUs (AMD EPYC).", "r²SCAN relaxation in our DFT code, 2 runs (78 to 109 atoms): 112 to 264 s each on 16 vCPUs (Intel Xeon).", "r²SCAN single point in our DFT code (78 atoms): 104 s on 16 vCPUs (AMD EPYC).", "r²SCAN single point in our DFT code (109 atoms): 53 s on 16 vCPUs (AMD EPYC)."]}